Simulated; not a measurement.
{"formula": "MnZrSnO6", "space_group": "P4_2nm", "property": "relaxed structure and formation energy", "method": {"name": "r²SCAN+U (U = 1.7 eV on Mn)", "program": "dft", "known_error": "On oxides and halides with a U in our tests, it missed measured formation enthalpies by 0.03 eV per atom and volumes by 1% on average. Its competing phases and elements may have used any of our builds. Put on one zero, their energies agreed within 0.13 meV per atom in nine of ten, but about one magnetic run in fifty ended in another state."}, "notes": ["A learned potential took the relaxation's first steps, and DFT finished it. No distortion of lower symmetry was looked for, except any that an order of spins or orbitals brings, so the crystal may be unstable against one.", "The values with spin–orbit coupling rest on a further run, with no atom moved and the spins started along c. All the others leave it out.", "The hull is built from a list of measured and predicted phases of these elements, in the same method. Most of those were relaxed by a learned potential and then loosely by DFT, which in a few left the potential's cell as it was.", "The energies of the metals with a U, and of O₂, F₂ and Cl₂, each have a shift that is fitted to measured formation enthalpies.", "A label such as O1 counts that element's sites, in the structure's order.", "Our list of phases has no other structure of this formula, so none was compared.", "Its gap is called direct or indirect in the zone of the magnetic cell, which is twice as large as the crystal's primitive cell and folds its bands.", "In our tests on oxides, the gap in r²SCAN with a U missed measured ones by 0.5 eV on average, and was about as often too wide as too narrow.", "r²SCAN+U can choose the wrong magnetic order, or give one to a crystal that really has none."], "values": {"formation_energy_eV_per_atom": -2.468, "energy_above_hull_meV_per_atom": 84, "band_gap_eV": 1.59, "gap_is_direct": true, "least_direct_gap_eV": 1.59, "density_g_per_cm3": 5.84, "volume_Å3_per_atom": 11.4, "magnetic_order": "antiferromagnetic", "kind_of_order_is_decided_in_this_method": true, "net_moment_μB_per_formula_unit": 0.0, "formation_energy_with_spin_orbit_eV_per_atom": -2.466, "band_gap_with_spin_orbit_eV": 1.59, "dimensions_of_bonding": 3, "is_polar": true, "nearest_neighbours_Å": {"Mn–O": 1.91, "Sn–O": 2.06, "Zr–O": 2.08}, "neighbours": {"Mn": "6 O (2 at 1.91 and 4 at 1.92 Å) [MnO₆ octahedron, angles 80 to 99°]", "Zr": "6 O (2 at 2.08, 2 at 2.09 and 2 at 2.10 Å) [ZrO₆ octahedron, angles 74 to 101°]", "Sn": "6 O (4 at 2.06 and 2 at 2.08 Å) [SnO₆ octahedron, angles 73 to 101°]", "O1": "1 Mn at 1.91 Å, 1 Sn at 2.06 Å and 1 Zr at 2.09 Å", "O2": "1 Mn at 1.92 Å, 1 Sn at 2.06 Å and 1 Zr at 2.08 Å", "O3": "1 Mn at 1.92 Å, 1 Sn at 2.08 Å and 1 Zr at 2.10 Å"}, "shortest_distances_of_other_pairs_Å": {"Mn–Zr": 3.1, "Zr–Sn": 3.1, "Mn–Sn": 3.12}, "lowest_mixture_of_other_formulas": [{"formula": "MnSnO4", "space_group": "Pbcn", "share_of_atoms": 0.667, "formation_energy_eV_per_atom": -1.909, "structure_is_from": "our own calculations"}, {"formula": "ZrO2", "space_group": "P2_1/c", "share_of_atoms": 0.333, "formation_energy_eV_per_atom": -3.841, "structure_is_from": "the Materials Project"}], "energy_above_that_mixture_meV_per_atom": 84}, "structure": {"cell": {"a": 4.69, "c": 9.326}, "sites": [["Mn", "2a", 0, 0, 0], ["Zr", "2a", 0, 0, 0.3327], ["Sn", "2a", 0, 0, 0.6655], ["O", "4c", 0.1855, 0.1855, 0.8429], ["O", "4c", 0.1898, 0.1898, 0.155], ["O", "4c", 0.2102, 0.2102, 0.5006]], "relaxed_in": "r²SCAN+U (U = 1.7 eV on Mn)", "before_relaxation": {"source": "a calculated one from the Alexandria database", "space_group": "P4_2nm", "cell": {"a": 4.76, "c": 9.466}, "sites": [["Mn", "2a", 0, 0, 0], ["Zr", "2a", 0, 0, 0.3329], ["Sn", "2a", 0, 0, 0.6656], ["O", "4c", 0.1856, 0.1856, 0.8421], ["O", "4c", 0.1894, 0.1894, 0.156], ["O", "4c", 0.2088, 0.2088, 0.5001]]}}, "notes_on_the_results": {"notes": ["Through its 6 O, Mn shares edges with 1 Zr and 1 Sn, and corners with 4 Zr and 4 Sn. Through its 6 O, Zr shares edges with 1 Mn and 1 Sn, and corners with 4 Mn and 4 Sn. Through its 6 O, Sn shares edges with 1 Mn and 1 Zr, and corners with 4 Mn and 4 Zr.", "The formation energy is relative to Mn's fitted energy, ω-Zr (not its usual form), grey Sn and O₂'s fitted energy.", "Occupations of the d shells' natural orbitals, out of 1 for each spin, with U = 1.7 eV on Mn: Mn, majority 0.99 × 3, 0.49, 0.47 and minority 0.32, 0.31, 0.13, 0.12, 0.09."]}, "run_times": {"relaxation_and_ground_state": ["The learned potential PET-OMat, first guess at the structure, which DFT may not use (18 atoms): 15 s on 4 vCPUs (AMD EPYC).", "r²SCAN+U single point, 9 runs: from 12 s (18 atoms, 75 k-points, light settings) to 45 s (36 atoms, 32 k-points, spin-polarised, light settings) on 4 vCPUs (AMD EPYC), summing to 4.3 min.", "r²SCAN+U single point, 5 runs (36 atoms, spin-polarised): from 22 s (32 k-points, light settings) to 41 s (100 k-points) on 16 vCPUs (AMD EPYC), summing to 2.5 min.", "r²SCAN+U relaxation (18 atoms, 75 k-points, spin-polarised, 6 steps): 20 s on 16 vCPUs (AMD EPYC).", "r²SCAN+U single point with band energies, 3 runs (36 atoms, spin-polarised): from 20 s (3×3×3 k-mesh, bands at 7 k-points) to 63 s (100 k-points, bands at 39 k-points) on 16 vCPUs (AMD EPYC), summing to 1.9 min.", "r²SCAN+U+SOC single point with band energies (36 atoms, 3×3×3 k-mesh, bands at 7 k-points): 2.5 min on 16 vCPUs (AMD EPYC).", "Together these used 2.2 vCPU-hours."]}}